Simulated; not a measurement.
{"title": "Al (adatom) + Ga (top layer) → Al (top layer) + Ga (adatom), on GaP(110), with its path", "sort": "an adatom's exchange into the top layer", "process": "epitaxy on GaP from the vapour, or its doping, pretreatment or contamination", "equation": "Al (adatom) + Ga (top layer) → Al (top layer) + Ga (adatom)", "surface": "GaP(110): unreconstructed, and the face of cleavage rather than the usual one of growth. It is clean. Before the step it holds one adatom, in the lowest place that was found outside the top layer. The displaced atom ends wherever the lowest path that was found leaves it, which needn't be its own lowest place.", "series": [{"series": "an adatom's exchange into the top layer, as the crystal changes (dopant: Al; its sublattice: cation sites; face: (110); cover: none)", "what_changes": "the crystal", "here": "GaP"}, {"series": "an adatom's exchange into the top layer, as the dopant changes (its sublattice: cation sites; crystal: GaP; face: (110); cover: none)", "what_changes": "the dopant", "here": "Al"}], "method": {"slab": "The slab has 5 atomic layers, and was built at the bulk's r²SCAN+rVV10 lattice constants. Its lowest layer is held, as is the underside's ending of H. The top's reconstruction and cover were chosen, and weren't tested against others. For this record DFT relaxed all but the 24 held atoms of the slab's 73 (AlGa₃₀P₃₀H₁₂), in a periodic cell of 11.53 by 10.87 Å at 90° (1.25 nm²) that is 22.5 Å high.", "dft": "Plane-wave PAW DFT in our DFT code, with a cutoff of 510 eV (around which the plane waves fade out), a 2×2 mesh of k-points shifted from Γ by 0.5 and 0.5 of a step, Gaussian smearing of 0.02 eV and a dipole correction. Structures were converged on r²SCAN+rVV10's own forces, to 0.03 eV/Å unless a doubt says otherwise, by our optimiser, in which a learned potential only chooses the next point. Each energy is then a single point with a search for lower electronic states, magnetic ones included. The values in HSE06-D3(BJ), rev-vdW-DF2 and RPBE are such single points on r²SCAN+rVV10's structures, and not those methods' own minima or saddles. RPBE has no dispersion term, so can put a state that dispersion binds, as it does a large adsorbed molecule, far too high.", "search": "Paths were searched with the potential PET-MAD (PET-MAD-S 1.6, learned from r²SCAN without spin), with D3(BJ) added. It relaxed 45 chains of images to 5 given ends, and found 38 paths, repeats included. 3 of the lowest paths were then tried in DFT. A path, or another reaction altogether, may exist.", "zero_point_terms": "They are harmonic, from the vibrations of 7 atoms at and around the reacting bonds, with all the others held. Each is for r²SCAN+rVV10's own states, and needn't suit a method whose value is between others.", "warnings": "The optimiser's points go through the program's interface for dynamics, which can warn of a trajectory's energy whenever the search jumps to an unrelated structure. A real change of electronic state at a given structure shows against its single point, and is then listed as a doubt."}, "known_errors": ["This sort of step hasn't been checked against measurements. Where 17 of our saddles' energies from the gas were set against experiments, mostly for small molecules on silicon and metals, r²SCAN+rVV10 was off by 0.38 eV on average (70% of their mean size), and too low in 16. On the same structures the error was 0.30 eV (55%) in rev-vdW-DF2, 0.28 eV (51%) in RPBE.", "In 94 random steps of this kind, a second search with two to four times the tries found a path more than 0.1 eV lower, or one with no barrier, in 6, where barriers averaged 1.0 eV. Six slower ones hadn't ended, and neither search can find a mechanism that wasn't among its routes.", "On our structures, mostly of non-metals, VASP's single points repeated 133 of r²SCAN+rVV10's barriers to 0.008 eV on average (1% of their mean size), and 159 reaction energies to 0.012 eV (1%). A finer k-mesh moved such values by under 0.01 eV on average (under 1%), and by 0.17 eV at most.", "Energies are electronic ones, extrapolated to no smearing, with no zero-point, thermal or entropy terms and no spin–orbit coupling. They hold for this slab and coverage, and the slab's size wasn't varied for this case."], "reacting_bonds": {"where_the_product's_search_began": "the Al adatom takes a top Ga atom's place, and pushes it out onto the surface"}, "outcome": "No path for this step was found, so the barrier is unknown. One search ended thus: “The search hadn't ended after 540 DFT calculations.” The product is the lowest that a separate search with the potential found, relaxed by DFT.", "values": [{"quantity": "barrier", "definition": "No path was found.", "eV": null}, {"quantity": "reaction energy", "definition": "The energy of the surface after the step less that of the surface before the step. It's negative where the step releases energy.", "eV": {"r²SCAN+rVV10": -0.65, "HSE06-D3(BJ)": -0.75, "rev-vdW-DF2": -0.71, "RPBE": -0.76}, "agreement": "The slab's 3 methods with dispersion agree on the sign, and span 0.10 eV, or 15% of r²SCAN+rVV10's value. RPBE, without dispersion, has the same sign as r²SCAN+rVV10.", "zero_point_term_to_add_eV": {"r²SCAN+rVV10": 0.0}}], "notes": ["HSE06-D3(BJ)'s values are less sure, since the program warned of the surface after the step (dispersion reference change)."], "states": {"about": "All of these are r²SCAN+rVV10's, unless a key names another method. An atom's number is its place in the cell, and a bonded neighbour is any atom within about 1.3 times the sum of the covalent radii, which at a saddle can be a mere contact. Energies count from the surface before the step, with any arriving gas far away. Atoms' moments are Hirshfeld's. A slab's gap and edges are those of the whole thin slab at its k-points, surface states and underside included, so they aren't the material's own. Those points omit Γ, so they can overstate even the slab's gap, and serve only to compare states. The dipole is the whole cell's, and is positive where its positive end is on top.", "in_order": [{"state": "the surface before the step", "is": "a minimum", "energy_eV": 0.0, "bonded_neighbours_Å": {"Al73": "P7 2.45, P9 2.52, P18 2.88, Ga6 2.52", "Ga6": "P3 2.36, P1 2.36, P18 2.43, Al73 2.52"}, "bader_charges_e": {"Al73": 1.38, "Ga6": 0.45}, "moments_muB": {"cell": 1.0, "Ga10": 0.48}, "gap_eV": {"r²SCAN+rVV10": 0.83, "HSE06-D3(BJ)": 1.1}, "band_edges_from_the_vacuum_eV": {"r²SCAN+rVV10": {"highest_filled": -4.62, "lowest_empty": -3.79}, "HSE06-D3(BJ)": {"highest_filled": -4.68, "lowest_empty": -3.58}}, "dipole_e_Å": -0.1}, {"state": "the surface after the step", "is": "a minimum", "energy_eV": -0.65, "bonded_neighbours_Å": {"Al73": "P18 2.36, P3 2.37, P1 2.37, Ga6 2.78", "Ga6": "Al73 2.78, P9 2.83, P7 2.83"}, "bader_charges_e": {"Al73": 1.9, "Ga6": 0.16}, "moments_muB": {"cell": 1.0, "Ga6": 0.45, "Al73": 0.22}, "gap_eV": {"r²SCAN+rVV10": 0.86, "HSE06-D3(BJ)": 1.16}, "band_edges_from_the_vacuum_eV": {"r²SCAN+rVV10": {"highest_filled": -4.6, "lowest_empty": -3.74}, "HSE06-D3(BJ)": {"highest_filled": -4.68, "lowest_empty": -3.52}}, "dipole_e_Å": -0.11, "other_bonds_since_the_reactants": "P1–Al73, P3–Al73, Ga6–P7 and Ga6–P9 formed, and P1–Ga6, P3–Ga6, Ga6–P18, P7–Al73 and P9–Al73 parted"}]}, "structures": {"about": "Positions in Å of the reacting groups and the atoms that hold them, with the vacuum along +z. The slab is periodic in its plane, so two bonded atoms may be printed a cell apart. The minima and saddles are r²SCAN+rVV10's.", "the surface before the step": "P1 11.52 1.20 15.20; P3 7.70 1.18 15.20; Ga6 9.60 2.56 14.96; P7 11.40 6.57 15.09; P9 7.79 6.60 15.03; P18 9.61 3.95 12.97; Al73 9.61 4.98 15.65", "the surface after the step": "P1 11.51 1.20 15.19; P3 7.71 1.20 15.19; Ga6 9.61 4.90 16.44; P7 11.47 6.56 15.10; P9 7.75 6.56 15.10; P18 9.61 3.98 12.99; Al73 9.61 2.59 14.90"}, "run_times": ["relaxations with the learned potential PET-MAD and D3(BJ), 5 runs (73 atoms): 51 to 109 s each on 8 vCPUs (AMD EPYC).", "r²SCAN+rVV10 relaxation in our DFT code, with the learned potential PET-MAD choosing the steps, 4 runs (73 atoms): 163 to 637 s each on 16 vCPUs (AMD EPYC).", "r²SCAN+rVV10 single point in our DFT code, with a search for lower electronic states, 4 runs (73 atoms): 94 to 199 s each on 16 vCPUs (AMD EPYC).", "search for the step's paths with the learned potential PET-MAD and D3(BJ), 2 runs (73 atoms): 3,353 to 5,688 s each on 16 vCPUs (AMD EPYC).", "r²SCAN+rVV10 search for saddles and their ends in our DFT code, with the learned potential PET-MAD choosing the steps, 2 runs (73 atoms): 26,898 to 27,525 s each on 16 vCPUs (AMD EPYC).", "search for the lowest product with the learned potential PET-MAD and D3(BJ) (73 atoms): 57 s on 16 vCPUs (AMD EPYC).", "rev-vdW-DF2 single point in our DFT code, with a search for lower electronic states, 2 runs (73 atoms): 157 to 247 s each on 16 vCPUs (Intel Xeon).", "RPBE single point in our DFT code, with a search for lower electronic states, 2 runs (73 atoms): 60 to 207 s each on 16 vCPUs (AMD EPYC, Intel Xeon).", "HSE06-D3(BJ) single point in our DFT code, with a search for lower electronic states, 2 runs (73 atoms): 819 to 1,159 s each on 16 vCPUs (Intel Xeon).", "r²SCAN+rVV10 force constants by finite differences in our DFT code, 2 runs (73 atoms): 2,208 to 3,732 s each on 16 vCPUs (Intel Xeon)."]}